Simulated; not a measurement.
{"formula": "Li2BaCoO4", "space_group": "I-42m", "property": "relaxed structure and formation energy", "method": {"name": "r²SCAN+U (U = 2.3 eV on Co)", "program": "dft", "known_error": "On oxides and halides with a U in our tests, it missed measured formation enthalpies by 0.03 eV per atom and volumes by 1% on average. Its competing phases and elements may have used any of our builds. Put on one zero, their energies agreed within 0.13 meV per atom in nine of ten, but about one magnetic run in fifty ended in another state."}, "notes": ["A learned potential took the relaxation's first steps, and DFT finished it. No distortion of lower symmetry was looked for, except any that an order of spins or orbitals brings, so the crystal may be unstable against one.", "The hull is built from a list of measured and predicted phases of these elements, in the same method. Most of those were relaxed by a learned potential and then loosely by DFT, which in a few left the potential's cell as it was.", "The energies of the metals with a U, and of O₂, F₂ and Cl₂, each have a shift that is fitted to measured formation enthalpies.", "The formation energy is relative to bcc Li, bcc Ba, Co's fitted energy and O₂'s fitted energy.", "Our list of phases has no other structure of this formula, so none was compared.", "In our tests on oxides, the gap in r²SCAN with a U missed measured ones by 0.5 eV on average, and was about as often too wide as too narrow.", "r²SCAN+U can choose the wrong magnetic order, or give one to a crystal that really has none."], "structure": {"cell": {"a": 5.397, "c": 7.118}, "sites": [["Li", "4d", 0, 0.5, 0.25], ["Ba", "2a", 0, 0, 0], ["Co", "2b", 0, 0, 0.5], ["O", "8i", 0.1886, 0.1886, 0.3472]], "relaxed_in": "r²SCAN+U (U = 2.3 eV on Co)", "before_relaxation": {"source": "a calculated one from the Alexandria database", "space_group": "I-42m", "cell": {"a": 5.455, "c": 7.218}, "sites": [["Li", "4d", 0, 0.5, 0.25], ["Ba", "2a", 0, 0, 0], ["Co", "2b", 0, 0, 0.5], ["O", "8i", 0.1879, 0.1879, 0.3487]]}}, "values": {"formation_energy_eV_per_atom": -1.936, "energy_above_hull_meV_per_atom": 71, "band_gap_eV": 1.79, "gap_is_direct": false, "least_direct_gap_eV": 1.92, "density_g_per_cm3": 4.39, "volume_Å3_per_atom": 12.96, "magnetic_order": "ferromagnetic", "kind_of_order_is_decided_in_this_method": true, "net_moment_μB_per_formula_unit": 5.0, "dimensions_of_bonding": 3, "is_polar": false, "nearest_neighbours_Å": {"Co–O": 1.8, "Li–O": 2.08, "Ba–O": 2.61}, "neighbours": {"Li": "4 O at 2.08 Å [LiO₄, with angles of 96 and 141°]", "Ba": "8 O (4 at 2.61 and 4 at 2.86 Å) [distorted BaO₈ triangular dodecahedron]", "Co": "4 O at 1.80 Å [CoO₄ tetrahedron]", "O": "1 Co at 1.80 Å, 2 Li at 2.08 Å and 2 Ba at 2.61 and 2.86 Å"}, "shortest_distances_of_other_pairs_Å": {"Li–Ba": 3.23, "Li–Co": 3.23, "Li–Li": 3.56, "Ba–Co": 3.56}, "lowest_mixture_of_other_formulas": [{"formula": "LiCoO2", "space_group": "R-3m", "share_of_atoms": 0.333, "formation_energy_eV_per_atom": -1.699, "structure_is_from": "the Materials Project"}, {"formula": "Ba2CoO4", "space_group": "P2_1/c", "share_of_atoms": 0.292, "formation_energy_eV_per_atom": -2.26, "structure_is_from": "the Materials Project"}, {"formula": "Li2O", "space_group": "Fm-3m", "share_of_atoms": 0.25, "formation_energy_eV_per_atom": -2.031, "structure_is_from": "the Materials Project"}, {"formula": "BaO2", "space_group": "I4/mmm", "share_of_atoms": 0.125, "formation_energy_eV_per_atom": -2.186, "structure_is_from": "the Materials Project"}], "energy_above_that_mixture_meV_per_atom": 71}, "notes_on_the_results": {"notes": ["Through its 4 O, Li shares edges with 4 Ba, and corners with 4 Li (Li–O–Li 133°) and 4 Co. Through its 8 O, Ba shares edges with 8 Li and 2 Co, and corners with 8 Ba and 4 Co. Through its 4 O, Co shares edges with 2 Ba, and corners with 8 Li and 4 Ba.", "Occupations of the d shells' natural orbitals, out of 1 for each spin, with U = 2.3 eV on Co: Co, majority 1.00 × 2, 0.99 × 3 and minority 0.45, 0.43 × 2, 0.33, 0.25.", "The band gap is indirect, from the zone-boundary point k = (0.5, 0.5, 0) to the zone-boundary point k = (0, 0, 1). Both edges of the gap belong to the minority spin. The least direct gap within one spin lies at the zone-boundary point k = (0.5, 0.5, 0). Here k is in the reciprocal axes of the conventional cell."]}, "run_times": {"relaxation_and_ground_state": ["The learned potential PET-OMat, first guess at the structure, which DFT may not use (8 atoms): 12 s on 4 vCPUs (AMD EPYC).", "r²SCAN+U single point, 14 runs: from 8 s (8 atoms, 5×5×5 k-mesh, light settings) to 41 s (32 atoms, 32 k-points, spin-polarised, light settings) on 4 vCPUs (Intel Xeon), summing to 4.8 min.", "r²SCAN+U single point, 3 runs (spin-polarised): from 25 s (32 atoms, 64 k-points, light settings) to 66 s (32 atoms, 128 k-points) on 16 vCPUs (Intel Xeon), summing to 2.0 min.", "r²SCAN+U relaxation (8 atoms, 5×5×5 k-mesh, spin-polarised, 5 steps): 24 s on 4 vCPUs (Intel Xeon).", "r²SCAN+U single point with band energies, 2 runs (8 atoms, 8×8×8 k-mesh, spin-polarised): 37 s (bands at 10 k-points) and 52 s (bands at 59 k-points) on 4 vCPUs (Intel Xeon).", "Together these used 60 vCPU-minutes."]}}